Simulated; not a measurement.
{"formula": "Ce2O3", "space_group": "P-3m1", "property": "cell", "units": {"volume": "Å³ per atom", "a": "Å", "c": "Å"}, "notes": ["A calculated cell leaves out zero-point and thermal expansion, unless its method names them.", "The starting structure is a calculated one from the Materials Project, with 5 atoms in the primitive cell.", "A structure of 1926 has it in P321. This is the accepted one, in P-3m1.", "The ground states with a U are in r²SCAN+U (U = 1 eV on Ce).", "Each ground state has the lowest of a few collinear magnetic orders, which needn't be the real crystal's.", "A method without structure_from relaxed the crystal itself. Its time sums all of its runs on this crystal, with any search of magnetic orders. A method with structure_from starts from that ground state, whose runs its time leaves out, and so does one with relaxed_again_from, which then relaxes the crystal by its own method. Runs on elements and free atoms, which many crystals share, are mostly left out too. Machines differ, so like runs' times can differ severalfold. K-points are counted before symmetry."], "notes_on_several_methods": [{"methods": ["LDA", "AM05", "BLYP", "PBE", "PBEsol", "revPBE", "RPBE", "optB86b-vdW", "optB88-vdW", "PBE+D3", "rev-vdW-DF2", "revPBE+D3", "rVV10", "vdW-DF-cx", "vdW-DF3-opt2", "revTPSS"], "note": "The ground state's runs didn't search the filling of the open d or f shell, so a state of lower energy, perhaps with a gap, may have been missed."}], "calculated": {"the local density approximation": [{"method": "LDA", "program": "our DFT code", "values": {"volume": 14.4, "a": 3.762, "c": 5.872}, "magnetic_order": "ferromagnetic", "vCPU_hours": 2.0, "longest_run": "Our DFT code, LDA single point (10 atoms, 144 k-points, spin-polarised, light settings): 84 s on 16 vCPUs (Intel Xeon)"}], "GGAs": [{"method": "AM05", "program": "VASP 6.6.1", "values": {"volume": 14.85, "a": 3.792, "c": 5.965}, "magnetic_order": "ferromagnetic"}, {"method": "BLYP", "program": "our DFT code", "values": {"volume": 16.28, "a": 3.889, "c": 6.213}, "magnetic_order": "ferromagnetic", "vCPU_hours": 0.92, "longest_run": "Our DFT code, BLYP relaxation (5 atoms, 576 k-points, spin-polarised, 6 steps): 1.7 min on 4 vCPUs (Intel Xeon)"}, {"method": "PBE", "program": "VASP 6.6.1", "values": {"volume": 15.49, "a": 3.836, "c": 6.079}, "magnetic_order": "ferromagnetic"}, {"method": "PBE", "program": "our DFT code", "values": {"volume": 15.48, "a": 3.835, "c": 6.075}, "magnetic_order": "ferromagnetic", "vCPU_hours": 0.51, "longest_run": "Our DFT code, PBE single point (10 atoms, 144 k-points, spin-polarised, light settings): 85 s on 4 vCPUs (Intel Xeon)"}, {"method": "PBEsol", "program": "our DFT code", "values": {"volume": 14.78, "a": 3.788, "c": 5.945}, "magnetic_order": "ferromagnetic", "vCPU_hours": 0.66, "longest_run": "Our DFT code, PBEsol single point (10 atoms, 144 k-points, spin-polarised, light settings): 34 s on 4 vCPUs (AMD EPYC)"}, {"method": "PBEsol", "program": "VASP 6.6.1", "values": {"volume": 14.78, "a": 3.789, "c": 5.946}, "magnetic_order": "ferromagnetic"}, {"method": "revPBE", "program": "our DFT code", "values": {"volume": 15.82, "a": 3.857, "c": 6.14}, "magnetic_order": "ferromagnetic", "vCPU_hours": 0.53, "longest_run": "Our DFT code, revPBE single point (10 atoms, 144 k-points, spin-polarised, light settings): 99 s on 4 vCPUs (AMD EPYC)"}, {"method": "RPBE", "program": "our DFT code", "values": {"volume": 15.96, "a": 3.866, "c": 6.166}, "magnetic_order": "ferromagnetic", "vCPU_hours": 1.3, "longest_run": "Our DFT code, RPBE single point (10 atoms, 144 k-points, spin-polarised, light settings): 2.1 min on 4 vCPUs (Intel Xeon)"}], "GGAs with dispersion forces": [{"method": "BEEF-vdW", "program": "VASP 6.6.1", "values": {"volume": 16.21, "a": 3.892, "c": 6.181}, "magnetic_order": "antiferromagnetic, undecided"}, {"method": "optB86b-vdW", "program": "VASP 6.6.1", "values": {"volume": 15.14, "a": 3.821, "c": 5.986}, "magnetic_order": "ferromagnetic"}, {"method": "optB88-vdW", "program": "VASP 6.6.1", "values": {"volume": 15.41, "a": 3.842, "c": 6.027}, "magnetic_order": "ferromagnetic"}, {"method": "PBE+D3", "program": "our DFT code", "values": {"volume": 15.1, "a": 3.814, "c": 5.996}, "magnetic_order": "ferromagnetic", "vCPU_hours": 0.91, "longest_run": "Our DFT code, PBE+D3 single point (10 atoms, 144 k-points, spin-polarised, light settings): 82 s on 4 vCPUs (Intel Xeon)"}, {"method": "rev-vdW-DF2", "program": "VASP 6.6.1", "values": {"volume": 15.19, "a": 3.823, "c": 5.999}, "magnetic_order": "ferromagnetic"}, {"method": "revPBE+D3", "program": "our DFT code", "values": {"volume": 15.11, "a": 3.816, "c": 5.991}, "magnetic_order": "ferromagnetic", "vCPU_hours": 0.59, "longest_run": "Our DFT code, revPBE+D3 relaxation (10 atoms, 400 k-points, spin-polarised, 5 steps): 52 s on 16 vCPUs (Intel Xeon)"}, {"method": "rVV10", "program": "VASP 6.6.1", "values": {"volume": 15.77, "a": 3.867, "c": 6.089}, "magnetic_order": "ferromagnetic"}, {"method": "vdW-DF-cx", "program": "VASP 6.6.1", "values": {"volume": 14.92, "a": 3.807, "c": 5.946}, "magnetic_order": "ferromagnetic"}, {"method": "vdW-DF2", "program": "VASP 6.6.1", "values": {"volume": 16.97, "a": 3.942, "c": 6.304}, "magnetic_order": "antiferromagnetic, undecided"}, {"method": "vdW-DF3-opt2", "program": "VASP 6.6.1", "values": {"volume": 15.11, "a": 3.818, "c": 5.984}, "magnetic_order": "ferromagnetic"}], "meta-GGAs": [{"method": "LAK", "program": "VASP 6.6.1", "values": {"volume": 16.34, "a": 3.9, "c": 6.201}, "magnetic_order": "antiferromagnetic"}, {"method": "MS2", "program": "VASP 6.6.1", "values": {"volume": 15.5, "a": 3.854, "c": 6.023}, "magnetic_order": "antiferromagnetic, undecided"}, {"method": "revTPSS", "program": "VASP 6.6.1", "values": {"volume": 15.12, "a": 3.834, "c": 5.937}, "magnetic_order": "ferromagnetic, undecided"}, {"method": "r²SCAN", "program": "our DFT code", "values": {"volume": 15.74, "a": 3.87, "c": 6.067}, "magnetic_order": "antiferromagnetic", "vCPU_hours": 39, "longest_run": "Our DFT code, r²SCAN relaxation (20 atoms, 288 k-points, spin-polarised, 5 steps): 26 min on 16 vCPUs (Intel Xeon)"}, {"method": "r²SCAN", "program": "VASP 6.6.1", "values": {"volume": 15.75, "a": 3.872, "c": 6.066}, "magnetic_order": "antiferromagnetic, undecided"}, {"method": "r²SCAN+D3", "program": "our DFT code", "values": {"volume": 15.58, "a": 3.862, "c": 6.031}, "magnetic_order": "antiferromagnetic, undecided", "vCPU_hours": 21, "longest_run": "Our DFT code, r²SCAN+D3 single point (20 atoms, 252 k-points, spin-polarised): 18 min on 16 vCPUs (Intel Xeon)"}, {"method": "r²SCAN+D4", "program": "our DFT code", "values": {"volume": 15.63, "a": 3.864, "c": 6.043}, "magnetic_order": "antiferromagnetic, undecided", "vCPU_hours": 34, "longest_run": "Our DFT code, r²SCAN+D4 relaxation (20 atoms, 72 k-points, spin-polarised, 8 steps): 17 min on 16 vCPUs (Intel Xeon)"}, {"method": "r²SCAN+rVV10", "program": "our DFT code", "values": {"volume": 15.53, "a": 3.863, "c": 6.01}, "magnetic_order": "antiferromagnetic", "vCPU_hours": 20, "longest_run": "Our DFT code, r²SCAN+rVV10 relaxation (20 atoms, 72 k-points, spin-polarised, 8 steps): 22 min on 16 vCPUs (Intel Xeon)"}, {"method": "SCAN", "program": "VASP 6.6.1", "values": {"volume": 15.59, "a": 3.858, "c": 6.05}, "magnetic_order": "antiferromagnetic, undecided"}], "functionals with a Hubbard U": [{"method": "r²SCAN+U", "program": "our DFT code", "values": {"volume": 15.86, "a": 3.877, "c": 6.091}, "magnetic_order": "antiferromagnetic", "vCPU_hours": 0.87, "longest_run": "Our DFT code, r²SCAN+U single point (5 atoms, 144 k-points, spin-polarised): 2.2 min on 4 vCPUs (AMD EPYC)"}], "hybrid functionals": [{"method": "B3LYP", "program": "our DFT code", "values": {"volume": 16.35, "a": 3.895, "c": 6.222}, "magnetic_order": "antiferromagnetic", "vCPU_hours": 72, "longest_run": "Our DFT code, B3LYP relaxation (20 atoms, 48 k-points, spin-polarised, 6 steps): 46 min on 16 vCPUs (AMD EPYC)"}, {"method": "HSE06", "program": "our DFT code", "values": {"volume": 15.77, "a": 3.863, "c": 6.099}, "magnetic_order": "antiferromagnetic", "vCPU_hours": 75, "longest_run": "Our DFT code, HSE06 relaxation (20 atoms, 48 k-points, spin-polarised, 6 steps): 60 min on 16 vCPUs (AMD EPYC)"}, {"method": "HSE06+D3", "program": "our DFT code", "values": {"volume": 15.25, "a": 3.839, "c": 5.976}, "magnetic_order": "antiferromagnetic", "vCPU_hours": 32, "longest_run": "Our DFT code, r²SCAN+rVV10 relaxation (20 atoms, 72 k-points, spin-polarised, 8 steps): 22 min on 16 vCPUs (Intel Xeon)"}, {"method": "HSEsol", "program": "our DFT code", "values": {"volume": 15.32, "a": 3.84, "c": 6.001}, "magnetic_order": "antiferromagnetic", "vCPU_hours": 86, "longest_run": "Our DFT code, HSEsol relaxation (20 atoms, 48 k-points, spin-polarised, 6 steps): 56 min on 16 vCPUs (AMD EPYC)"}, {"method": "PBE0", "program": "our DFT code", "values": {"volume": 15.78, "a": 3.865, "c": 6.098}, "magnetic_order": "antiferromagnetic", "vCPU_hours": 105, "longest_run": "Our DFT code, PBE0 relaxation (20 atoms, 48 k-points, spin-polarised, 6 steps): 1.7 h on 16 vCPUs (AMD EPYC)"}, {"method": "r²SCAN0", "program": "our DFT code", "values": {"volume": 15.7, "a": 3.866, "c": 6.067}, "magnetic_order": "antiferromagnetic", "vCPU_hours": 91, "longest_run": "Our DFT code, r²SCAN0 single point (20 atoms, 48 k-points, spin-polarised): 53 min on 16 vCPUs (Intel Xeon)"}, {"method": "r²SCANh", "program": "our DFT code", "values": {"volume": 15.75, "a": 3.87, "c": 6.072}, "magnetic_order": "antiferromagnetic", "vCPU_hours": 66, "longest_run": "Our DFT code, r²SCANh single point (20 atoms, 48 k-points, spin-polarised): 36 min on 16 vCPUs (AMD EPYC)"}]}, "without_a_value": [{"methods": ["r²SCAN in ABINIT"], "why": "Our set-up doesn't run it."}, {"methods": ["r²SCAN-L in VASP"], "why": "Our set-up doesn't run it."}, {"methods": ["OFR2 in VASP"], "why": "Our set-up doesn't run it."}]}